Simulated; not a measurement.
{"formula": "Ba3AlO4F", "space_group": "Pnma", "property": "relaxed structure and formation energy", "method": {"name": "r²SCAN", "program": "dft", "known_error": "On oxides and halides in our tests, it missed measured formation enthalpies by 0.07 eV per atom and volumes by 1% on average. Its competing phases and elements may have used any of our builds. Put on one zero, their energies agreed within 0.13 meV per atom in nine of ten, but about one magnetic run in fifty ended in another state."}, "notes": ["A learned potential took the relaxation's first steps, and DFT finished it. No distortion of lower symmetry was looked for, except any that an order of spins or orbitals brings, so the crystal may be unstable against one.", "The hull is built from a list of measured and predicted phases of these elements, in the same method. Most of those were relaxed by a learned potential and then loosely by DFT, which in a few left the potential's cell as it was.", "A label such as Ba1 counts that element's sites, in the structure's order.", "The formation energy is relative to bcc Ba, fcc Al, O₂ molecules and F₂ molecules.", "Our list of phases has no other structure of this formula, so none was compared.", "The gap in r²SCAN is typically 20 to 30% too narrow, by our tests."], "values": {"formation_energy_eV_per_atom": -3.292, "energy_above_hull_meV_per_atom": 0, "cohesive_energy_eV_per_atom": 5.73, "band_gap_eV": 4.78, "gap_is_direct": false, "least_direct_gap_eV": 4.83, "density_g_per_cm3": 5.62, "volume_Å3_per_atom": 17.13, "magnetic_order": "none", "dimensions_of_bonding": 3, "is_polar": false, "nearest_neighbours_Å": {"Al–O": 1.75, "Ba–O": 2.65, "Ba–F": 2.79}, "neighbours": {"Ba1": "6 O at 2.65 to 2.84 Å and 2 F at 2.79 and 3.01 Å [BaO₆F₂ triangular dodecahedron]", "Ba2": "7 O at 2.74 to 3.20 Å, 2 F at 2.86 and 2.89 Å and 1 Al at 3.14 Å", "Al": "4 O (2 at 1.75, 1 at 1.77 and 1 at 1.78 Å) [AlO₄ tetrahedron, angles 107 to 118°]", "O1 and O2": "1 Al at 1.77 to 1.78 Å and 5 Ba at 2.65 to 2.98 Å", "O3": "1 Al at 1.75 Å and 5 Ba at 2.68 to 3.20 Å", "F": "6 Ba at 2.79 to 3.01 Å"}, "shortest_distances_of_other_pairs_Å": {"Ba–Ba": 3.66}, "lowest_mixture_of_other_formulas": [{"formula": "Ba4Al2O7", "space_group": "Cmce", "share_of_atoms": 0.722, "formation_energy_eV_per_atom": -3.105, "structure_is_from": "the Materials Project"}, {"formula": "BaF2", "space_group": "Fm-3m", "share_of_atoms": 0.167, "formation_energy_eV_per_atom": -4.183, "structure_is_from": "the Materials Project"}, {"formula": "BaO", "space_group": "Fm-3m", "share_of_atoms": 0.111, "formation_energy_eV_per_atom": -2.759, "structure_is_from": "the Materials Project"}], "energy_above_that_mixture_meV_per_atom": -45}, "structure": {"cell": {"a": 10.441, "b": 8.136, "c": 7.259}, "sites": [["Ba", "4c", 0.035, 0.25, 0.0993], ["Ba", "8d", 0.1673, 0.0249, 0.6001], ["Al", "4c", 0.3976, 0.25, 0.8104], ["O", "4c", 0.2324, 0.25, 0.8704], ["O", "4c", 0.4898, 0.25, 0.0153], ["O", "8d", 0.0717, 0.5655, 0.1936], ["F", "4c", 0.2716, 0.25, 0.3372]], "relaxed_in": "r²SCAN", "before_relaxation": {"source": "a guess, made by putting other elements into another crystal's structure, and relaxing or resizing it with learned potentials", "space_group": "Pnma", "cell": {"a": 10.451, "b": 8.121, "c": 7.277}, "sites": [["Ba", "4c", 0.0353, 0.25, 0.099], ["Ba", "8d", 0.1666, 0.0249, 0.6023], ["Al", "4c", 0.3963, 0.25, 0.8096], ["O", "4c", 0.2317, 0.25, 0.8705], ["O", "4c", 0.4887, 0.25, 0.0138], ["O", "8d", 0.0732, 0.5659, 0.1912], ["F", "4c", 0.2701, 0.25, 0.3358]]}}, "notes_on_the_results": {"notes": ["Through its 6 O and 2 F, Ba1 shares faces with 6 Ba, edges with 6 Ba and 1 Al, and corners with 4 Ba and 4 Al. Through its 7 O and 2 F, Ba2 shares faces with 8 Ba and 1 Al, edges with 2 Ba and 2 Al, and corners with 9 Ba. Through its 4 O, Al shares faces with 2 Ba, edges with 5 Ba, and corners with 4 Ba.", "The relaxed crystal is itself among the listed phases, one built by analogy with a form of Ba₃AlO₄H.", "No moments survive from a start with parallel spins.", "The band gap is indirect, from the zone-boundary point k = (0.5, 0, 0.5) to Γ. The least direct gap lies at Γ. Here k is in the reciprocal axes of the conventional cell."]}, "run_times": {"relaxation_and_ground_state": ["The learned potential PET-MAD, first guess at the structure, which DFT may not use (36 atoms): 17 s on 4 vCPUs (AMD EPYC).", "r²SCAN single point, 2 runs (36 atoms): 21 s (24 k-points, spin-polarised) and 26 s (72 k-points) on 16 vCPUs (AMD EPYC).", "r²SCAN relaxation (36 atoms, 24 k-points, 4 steps): 15 s on 16 vCPUs (AMD EPYC).", "r²SCAN single point with band energies, 3 runs (36 atoms, 24 k-points): from 14 s (bands at 17 k-points) to 22 s (bands at 43 k-points) on 16 vCPUs (AMD EPYC), summing to 54 s.", "Together these used 32 vCPU-minutes."]}}